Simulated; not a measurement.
{"formula": "V(CN2)F", "space_group": "Cmcm", "property": "relaxed structure and formation energy", "method": {"name": "r²SCAN+rVV10", "program": "dft", "known_error": "On layered crystals in our tests, it missed measured formation enthalpies by 0.08 eV per atom and volumes by 1.9% on average. Its competing phases and elements may have used any of our builds. Put on one zero, their energies agreed within 0.13 meV per atom in nine of ten, but about one magnetic run in fifty ended in another state."}, "notes": ["A learned potential took the relaxation's first steps, and DFT finished it. No distortion of lower symmetry was looked for, except any that an order of spins or orbitals brings, so the crystal may be unstable against one.", "The hull is built from a list of measured and predicted phases of these elements, in the same method. Most of those were relaxed by a learned potential and then loosely by DFT, which in a few left the potential's cell as it was.", "In our tests the cohesive energies of 22 transition metals missed by 0.4 eV per atom on average, and a compound carries its elements' errors in proportion.", "The formation energy is relative to bcc V, graphite, N₂ molecules and F₂ molecules.", "Our list of phases has no other structure of this formula, so none was compared.", "Its gap is called direct or indirect in the zone of the magnetic cell, which is twice as large as the crystal's primitive cell and folds its bands.", "Without a U, the gap in r²SCAN+rVV10 of a compound with moments on an open d shell can be several times too narrow.", "r²SCAN+rVV10 can choose the wrong magnetic order, or give one to a crystal that really has none."], "values": {"formation_energy_eV_per_atom": -1.032, "energy_above_hull_meV_per_atom": 245, "cohesive_energy_eV_per_atom": 5.66, "band_gap_eV": 0.82, "gap_is_direct": false, "least_direct_gap_eV": 1.04, "density_g_per_cm3": 3.44, "volume_Å3_per_atom": 10.63, "magnetic_order": "antiferromagnetic", "kind_of_order_is_decided_in_this_method": true, "net_moment_μB_per_formula_unit": 0.0, "dimensions_of_bonding": 2, "is_polar": false, "nearest_neighbours_Å": {"C–N": 1.22, "V–F": 2.0}, "neighbours": {"V": "2 F at 2.00 Å and 4 N at 2.08 Å [VF₂N₄ trigonal prism]", "C": "2 N at 1.22 Å (180° apart)", "N": "1 C at 1.22 Å and 2 V at 2.08 Å", "F": "2 V at 2.00 Å (90° apart)"}, "shortest_distances_of_other_pairs_Å": {"V–V": 2.83}, "lowest_mixture_of_other_formulas": [{"formula": "N2", "space_group": "P4_2/mnm", "share_of_atoms": 0.267, "formation_energy_eV_per_atom": -0.047, "structure_is_from": "the Materials Project"}, {"formula": "VF3", "space_group": "R-3c", "share_of_atoms": 0.267, "formation_energy_eV_per_atom": -3.305, "structure_is_from": "the Materials Project"}, {"formula": "VN", "space_group": "P-6m2", "share_of_atoms": 0.267, "formation_energy_eV_per_atom": -1.436, "structure_is_from": "the Materials Project"}, {"formula": "C", "share_of_atoms": 0.2}], "energy_above_that_mixture_meV_per_atom": 245}, "structure": {"cell": {"a": 2.829, "b": 9.47, "c": 7.935}, "sites": [["V", "4c", 0, 0.3112, 0.25], ["C", "4a", 0, 0, 0], ["N", "8f", 0, 0.1067, 0.5856], ["F", "4c", 0, 0.6612, 0.25]], "relaxed_in": "r²SCAN+rVV10", "before_relaxation": {"source": "a calculated one from the Alexandria database", "space_group": "Cmcm", "cell": {"a": 2.928, "b": 10.074, "c": 8.442}, "sites": [["V", "4c", 0, 0.3296, 0.25], ["C", "4a", 0, 0, 0], ["N", "8f", 0, 0.0931, 0.5936], ["F", "4c", 0, 0.6878, 0.25]]}}, "notes_on_the_results": {"notes": ["Through its 4 N and 2 F, V shares faces with 2 V. That count leaves out C.", "The strongest bonds, judged by their lengths, form layers, and the shortest contact between those is C–F at 2.88 Å."]}, "run_times": {"relaxation_and_ground_state": ["The learned potential PET-OMat, first guess at the structure, which DFT may not use (10 atoms): 12 s on 4 vCPUs (AMD EPYC).", "r²SCAN+rVV10 single point, 5 runs (10 atoms): from 7 s (160 k-points, light settings) to 14 s (160 k-points, spin-polarised, light settings) on 4 vCPUs (AMD EPYC), summing to 54 s.", "r²SCAN+rVV10 single point, 11 runs (spin-polarised): from 5 s (20 atoms, 80 k-points, light settings) to 14 s (40 atoms, 48 k-points, light settings) on 16 vCPUs (AMD EPYC), summing to 1.8 min.", "r²SCAN+rVV10 relaxation, 5 runs (spin-polarised): from 9 s (10 atoms, 432 k-points, 2 steps) to 21 s (10 atoms, 180 k-points, 11 steps) on 16 vCPUs (AMD EPYC), summing to 71 s.", "r²SCAN+rVV10 single point with band energies, 3 runs (20 atoms, 180 k-points, spin-polarised): from 12 s (bands at 38 k-points) to 31 s (bands at 202 k-points) on 16 vCPUs (AMD EPYC), summing to 59 s.", "Together these used 68 vCPU-minutes."]}}